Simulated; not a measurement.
{"formula": "C2H15MgNO11S", "space_group": "P-1", "property": "effective masses", "method": {"name": "r²SCAN+rVV10 without spin–orbit coupling or phonons, as the bare bands' conductivity masses, averaged over each edge's carriers at 300 K", "program": "The DFT code and BoltzTraP2 26.3.1"}, "notes": ["A carrier's mass is the harmonic mean over directions.", "The distance to the next band is the least at one k-point, among the states within 0.1 eV of the edge.", "A density-of-states mass gives the effective density of states at 300 K, and can lie under the conductivity mass where a band isn't parabolic.", "Values are capped at 50 mₑ. A heavier mass is only rough, and the interpolation's noise can make it far too light.", "Coordinates of k are in the reciprocal axes of the conventional cell.", "The remaining notes are on the crystal's structure and ground state.", "In a crystal of molecules, the gap in r²SCAN+rVV10 was typically 35 to 45% narrower than by G₀W₀ in our tests."], "structure": {"cell": {"a": 5.967, "b": 6.666, "c": 12.956, "alpha": 85.16, "beta": 83.12, "gamma": 83.23}, "sites": [["N", "2i", 0.101, 0.4991, 0.1563], ["H", "2i", 0.06, 0.1391, 0.4101], ["H", "2i", 0.0651, 0.032, 0.7906], ["H", "2i", 0.1408, 0.4489, 0.0824], ["H", "2i", 0.1611, 0.6363, 0.1586], ["H", "2i", 0.1903, 0.0133, 0.1789], ["H", "2i", 0.1914, 0.754, 0.6028], ["H", "2i", 0.1901, 0.4303, 0.739], ["H", "2i", 0.1864, 0.3955, 0.205], ["H", "2i", 0.2022, 0.6366, 0.814], ["H", "2i", 0.2569, 0.7411, 0.3716], ["H", "2i", 0.2845, 0.2341, 0.6049], ["H", "2i", 0.3392, 0.5133, 0.3545], ["H", "2i", 0.399, 0.7839, 0.0192], ["H", "2i", 0.4006, 0.3021, 0.4949], ["H", "2i", 0.4133, 0.8559, 0.8996], ["Mg", "1a", 0, 0, 0], ["Mg", "1g", 0, 0.5, 0.5], ["C", "2i", 0.1476, 0.4859, 0.8162], ["C", "2i", 0.2721, 0.3498, 0.896], ["O", "2i", 0.0406, 0.7348, 0.5855], ["O", "2i", 0.0633, 0.9561, 0.1543], ["O", "2i", 0.154, 0.2745, 0.975], ["O", "2i", 0.2034, 0.608, 0.3684], ["O", "2i", 0.2885, 0.3478, 0.5517], ["O", "2i", 0.2974, 0.0451, 0.7023], ["O", "2i", 0.3062, 0.8367, 0.9618], ["O", "2i", 0.3222, 0.977, 0.3882], ["O", "2i", 0.3915, 0.1487, 0.2162], ["O", "2i", 0.4826, 0.3269, 0.879], ["O", "2i", 0.4699, 0.7284, 0.636], ["S", "2i", 0.4859, 0.0866, 0.3168]], "relaxed_in": "r²SCAN+rVV10", "starting_structure": "a measured one from the Crystallography Open Database"}, "values": {"electron_mass_mₑ": 9.1, "electron_masses_by_direction_mₑ": {"at 30° from [1−1−1]": 7.1, "at 14° from [101]": 8.5, "at 20° from the normal to the ac plane": 14}, "electron_density_of_states_mass_mₑ": 8.4, "effective_density_of_conduction_states_at_300_K_per_cm3": 6.1e+20, "conduction_bottom_at": "zone-boundary point k = (0, 0.5, 0)", "distance_to_the_next_conduction_band_eV": 0.0, "hole_mass_mₑ": "over 50", "hole_masses_by_direction_mₑ": {"at 5° from the normal to the ac plane": 27, "at 3° from a": "over 50", "normal to the ab plane": "over 50"}, "hole_density_of_states_mass_mₑ": 18, "effective_density_of_valence_states_at_300_K_per_cm3": 1.9e+21, "valence_top_at": "near k = (−0.15, 0.43, 0.47)", "distance_to_the_next_valence_band_eV": 0.04}, "ground_state": {"method": "r²SCAN+rVV10", "program": "dft", "energy_above_hull_meV_per_atom": 35, "magnetic_order": "none"}, "notes_on_the_results": {"notes": ["The valence band comes within 0.02 eV of its top at the zone-boundary point k = (0, 0.5, 0) too.", "Holes, whose edge lies at a point near k = (−0.15, 0.43, 0.47): 27.4 mₑ at 5° from the normal to the ac plane, 74 at 3° from a and 2600 normal to the ab plane, with a harmonic mean of 59. Their band comes within 0.02 eV of that edge at the zone-boundary point k = (0, 0.5, 0), where the gap counts as direct. Their density-of-states mass, with all bands and valleys, is 18.1 mₑ. At the edge's own wavevector, the next band lies 0.07 eV lower. Among the states within 0.1 eV of the edge, that vertical distance falls to about 0.04 eV.", "The remaining notes are on the crystal's structure and ground state.", "Its volume ends 5% smaller than in the measured structure from which it began. The calculation leaves out thermal and zero-point expansion."], "on_the_method": {"known_error": "We have no test on crystals of molecules or on bands as narrow as its electrons' and holes', whose masses depend strongly on the functional, and whose real carriers often hop as small polarons."}}, "run_times": {"this_property": ["r²SCAN+rVV10 single point with band energies, 6 runs (62 atoms, 24 k-points): from 5 s (bands at 2 k-points) to 98 s (bands at 320 k-points) on 16 vCPUs, summing to 4.3 min.", "BoltzTraP2, band interpolation and Boltzmann transport (62 atoms, 13 bands, 356 irreducible k-points): 6 s on 4 vCPUs (AMD EPYC).", "Together these used 70 vCPU-minutes."]}}